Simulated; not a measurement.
{"formula": "IrGa2Al", "space_group": "Cmcm", "property": "optical response and colour of a metal", "method": {"name": "r²SCAN", "program": "dft", "known_error": "In our tests on 21 metals, its reflectance near 633 nm missed the measured one by 4 percentage points in the median, but by 19 to 28 in copper, TiN and AuAl₂, and in an earlier test by 38 in VN."}, "notes": ["The spectrum is that of independent particles, without local fields or spin–orbit coupling. The free electrons' damping isn't calculated, but taken as 0.1 eV. The transitions between bands are smeared by 0.1 eV, and their lifetimes, which would smooth peaks and dips, are left out.", "A reflectance is a flat surface's at normal incidence, and the colour is that of its mirror reflection in daylight. They and ε are means over polarisations. The film is free-standing and has that mean ε, and the sunlight is AM1.5G. The sphere is far smaller than the wavelength, and a value for a range is a mean over photon energy. The dip is the lowest clear local minimum from 390 to 750 nm, and its place is only rough.", "The lowest plasmon is taken as the first energy at which ε₁ rises through zero with an ε₂ under 2, or under 5 if that zero is sharp. The strongest peak of energy loss can lie far higher. Over 8 eV ε₁ often grazes zero, so the plasmon can be many eV wide, and another zero could have counted. Its energy hasn't been tested against measurement."], "values": {"unscreened_plasma_energy_of_free_electrons_eV": 4.68, "least_unscreened_plasma_energy_over_polarisations_eV": 3.67, "polarisation_of_plasmon_and_onset": "along a", "lowest_plasmon_eV": 18.07, "interband_onset_eV": null, "reflectance_percent": {"450 nm": 46, "550 nm": 47, "633 nm": 45, "650 nm": 44}, "permittivity_at_633_nm": {"ε1": 7.3, "ε2": 15}, "dip_in_reflectance": {"wavelength_nm": 650, "reflectance_percent": 44}, "interband_ε2": {"0.5 eV": 41, "0.75 eV": 46, "1 eV": 29, "1.25 eV": 21, "1.5 eV": 16, "2 eV": 16, "3 eV": 17, "5 eV": 12}, "colour_CIELAB": {"L*": 74, "a*": -2, "b*": 0, "C*": 2}, "sunlight_absorbed_by_an_opaque_piece_percent": 45, "daylight_through_a_10_nm_film_percent": 26, "width_of_hyperbolic_range_eV": 0.0, "absorption_of_a_small_sphere_in_water_um2_per_um3": {"400 to 700 nm": 13, "700 to 1350 nm": 6.5}, "mean_interband_ε2_from_800_to_2500_nm": 30}, "structure": {"cell": {"a": 3.611, "b": 8.739, "c": 8.073}, "sites": [["Ir", "4c", 0, 0.2246, 0.25], ["Ga", "8f", 0, 0.3582, 0.5413], ["Al", "4c", 0, 0.9365, 0.25]], "relaxed_in": "r²SCAN", "starting_structure": "a calculated one from the Alexandria database"}, "ground_state": {"method": "r²SCAN", "program": "dft", "energy_above_hull_meV_per_atom": 72, "magnetic_order": "none"}, "notes_on_the_results": {"notes": ["The free electrons' plasma energy is 4.68 eV (5.1 along a, 3.7 along b and 5.1 along c). The plasmon is given for light polarised along a, where the crystal conducts best. That polarisation's ε₁ first rises through zero at 1.82 eV, but with an ε₂ of 12 that is too damped to count as a plasmon. The lowest zero that is sharp, or has little loss, is the plasmon at 18.07 eV.", "Up to 8 eV, the mean ε₂ of the transitions between bands has local peaks of 48 at 0.7 eV and 18 at 3.2 eV. For light polarised along a, the ε₂ of the transitions between bands is already over 1 at 0.3 eV, the lowest energy that is looked at, so no onset is given. A clear window, in which it stays under 1 just above the plasmon, is looked for only where the plasmon lies under 5 eV.", "At 633 nm, depending on the polarisation, it reflects 41% along a, 47% along b and 46% along c, a contrast of 7 points by the unrounded values.", "The absorption of a small sphere of it in water has no strong, clear peak between 0.5 and 5 eV, but rises to 44 μm² per μm³ by 5 eV. The sphere's plasmon needs ε₁ near −3.5 and a small ε₂.", "From 3.29 eV to 4.83 eV, ε₁ is negative for one polarisation and positive for another, and that is the widest of several such stretches. But to count as hyperbolic it has to be larger in size than ε₂ in both, and no such range is 0.05 eV wide. Within that stretch it comes nearest at 4.24 eV, where ε is −2.2 + 13i along a, −1.5 + 14i along b and 4.4 + 15i along c."]}, "run_times": {"this_property": ["r²SCAN single point with independent-particle optics (8 atoms, 450 k-points, 225-point k-mesh for the optics, 97 bands, k·p interpolation between the k-points): 84 s on 4 vCPUs (AMD EPYC)."]}}